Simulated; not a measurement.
{"step": "Ti(CH3NCH2)* → Ti* + CH3NCH2*", "face": "Ti₅Si₃(0001)", "about": "Part of a network of reactions for the thermal atomic layer deposition of Ti5Si3 on itself. The slab was cut from the crystal at rev-vdW-DF2's lattice (a = 7.444, c = 5.105 Å), and is 7.7 Å thick, with its lowest 53% of atoms held and Si and Ti outermost. In rev-vdW-DF2 it had the lowest surface energy of 13 endings of 3 low-index faces that aren't polar, each in its smallest cell, at chemical potentials midway between those of the film's equilibria with its two neighbouring solids. It's a magnet in rev-vdW-DF2, with up to 0.3 μB on an atom, and the learned potentials that proposed its structures take no spin. In rev-vdW-DF2's tests of this slab with Cl, CO and an adatom, a finer k-mesh than the energies' moved an energy of adsorption by up to 0.005 eV (0.2%), and more held layers by 0.08 eV (3.8%), where the percentages are of those energies' mean size. The moments lie in the slab's held underside, and the calculated crystal has none. They vary by a few μB a cell with the method and the k-mesh, at little cost in energy. r²SCAN+rVV10 would make the clean slab a stronger magnet, and 10 meV an atom lower than without spin, but that state isn't used.", "method": "Plane-wave PAW DFT in our DFT code. rev-vdW-DF2 made the structures and vibrations, from starts that learned potentials proposed, and r²SCAN+rVV10, optB88-vdW and RPBE are single points on those structures. optB88-vdW is close kin to rev-vdW-DF2, so their agreement shows little, and RPBE has no dispersion, so it binds large fragments too weakly. A star marks what is adsorbed. Each fragment is alone in its cell on a clean face, where a film that grows is crowded and rough. Energies are electronic, with no zero-point energy unless they say so. The slab is Ti54Si36, with its lowest 48 atoms held, in a cell of 1.44 nm² by 25 Å, with a dipole correction. Its k-mesh is 2×2 shifted for structures and 3×3 shifted for energies, which are extrapolated from a Gaussian smearing of 0.2 eV. Each energy had a search for lower electronic states. rev-vdW-DF2's also tested for a magnet, and the other methods have spin only where it found one. Wavenumbers are with the slab held still, so by the reduced mass the stretch of a bond to one of its atoms is too low, by up to about half where that atom is much the lighter. Reactants and products are each at their lowest found, and apart, from runs that aren't among those timed here. Atoms count as bonded within 1.22 times the sum of their covalent radii plus 0.1 Å, and hollows of different stacking aren't told apart.", "search": "The learned potential PET-MAD began 18 scans and 40 guesses with the bonds half made, and refined the lowest, which it also tried at 24 other places. Another learned potential climbed from 32 copies of the lowest tops. DFT tried 1 of the lowest paths, and a lower one may exist. Moves between sites and conformers are taken to be faster than the step. One calculator jumped between all these structures, which is the likely cause of any warning on its trajectory's energy.", "known_errors": ["Against 15 barriers of small molecules on Ru, Rh, Ir and NiAl, derived from measurements (three are those of functionals that match molecular beams, one of them RPBE), the mean absolute error was 0.41 eV (46% of the mean size) in rev-vdW-DF2, 0.50 (55%) in r²SCAN+rVV10, 0.35 (39%) in optB88-vdW and 0.16 (18%) in RPBE. On average rev-vdW-DF2 put the 7 from the gas 0.56 eV (77%) too low, the 5 splittings on the surface 0.29 eV (31%) too low and the 3 recombinations 0.28 eV (22%) too high. In rev-vdW-DF2, 29 differences between them of over 0.2 eV (0.87 on average) were 58% off, and 86% had the right sign. So rev-vdW-DF2 missed our pass mark (0.2 eV and 25%, with differences under 50% off and 85% right in sign). RPBE met it. Trends between faces are barely tested. No measured case had a halogen, a precursor or a large ligand, or was on Mo or a silicide.", "In all 26 whole reactions that were checked against tabulated enthalpies (of metal halides, carbonyls and RuO₄), all four methods put the way from the gaseous precursor to the film too far uphill, by a mean 1.6 to 1.9 eV a molecule (47% to 57% of the mean size). Their spread doesn't show this error, and how it's shared among the steps is unknown.", "A random 162 steps were searched again on PET-MAD alone, about three times as hard and from another seed. In rev-vdW-DF2 its top was over 0.1 eV lower (about 14% of a typical barrier) in 24, and that much higher in 11. Only 10 of the lower ones were converged saddles that lead to the products, and those were at most 0.5 eV lower.", "As a test of the program alone, VASP made r²SCAN+rVV10 single points on the same structures for 1099 steps of smaller fragments without spin. Its barriers differed from our DFT code's by a mean 0.004 eV (0.6% of their mean size), and by at most 0.03."], "outcome": "The top is a saddle that was converged on DFT's forces, with a negative curvature along its mode. DFT relaxations from its two sides gave the structures before and after it. Those could stop at 0.05 eV/Å, so either may be a shelf and no true minimum.", "top_above_the_reactants_eV": {"rev-vdW-DF2": 0.64, "r²SCAN+rVV10": 0.71, "optB88-vdW": 0.66, "RPBE": 0.72, "range": "0.08 eV, 12% of their mean size (0.07 eV without RPBE)"}, "reaction_energy_eV": {"rev-vdW-DF2": 0.24, "r²SCAN+rVV10": 0.26, "optB88-vdW": 0.29, "RPBE": 0.44, "range": "0.20 eV, 65% of their mean size (0.05 eV without RPBE)", "signs": "agree"}, "rates": {"about": "By transition-state theory, at kT/h over the highest in free energy of the top and the two sides, with no tunnelling, diffusion or count of equivalent paths. Where two fragments meet, a constant is per site, and is to be multiplied by both coverages. The adsorbate's atoms vibrate harmonically on a rigid slab, with imaginary modes and those under 50 cm⁻¹ raised to that, which understates the entropy of what is loosely bound.", "°C": [200, 300, 400], "forward": {"rev-vdW-DF2_zero_point_change_to_the_top_eV": -0.03, "rev-vdW-DF2_prefactor_over_the_top_at_300_°C_per_s": "4.9e+12", "log10_rate_constant_per_s": {"rev-vdW-DF2": [6.2, 7.4, 8.2], "r²SCAN+rVV10": [5.5, 6.7, 7.7], "optB88-vdW": [5.9, 7.1, 8.0], "RPBE": [5.3, 6.6, 7.6], "range": [0.9, 0.8, 0.6], "range_without_RPBE": [0.7, 0.7, 0.5]}}, "backward": {"rev-vdW-DF2_zero_point_change_to_the_top_eV": -0.03, "rev-vdW-DF2_prefactor_over_the_top_at_300_°C_per_s": "1.2e+13", "log10_rate_constant_per_s": {"rev-vdW-DF2": [9.1, 9.8, 10.3], "r²SCAN+rVV10": [8.6, 9.4, 10.0], "optB88-vdW": [9.3, 10.0, 10.5], "RPBE": [10.3, 10.8, 11.2], "range": [1.7, 1.4, 1.2], "range_without_RPBE": [0.7, 0.6, 0.5]}}}, "in_rev-vdW-DF2": {"apart": {"Ti(CH3NCH2)*": "Ti to 3 Si and 3 Ti; C to 2 Ti; H to 1 Ti; N to 1 Ti", "Ti*": "Ti to 3 Si and 4 Ti", "CH3NCH2*": "C to 1 Si and 1 Ti; H to 1 Ti; N to 3 Ti; C to 1 Ti"}, "along_the_path": {"before": {"eV_against_the_top_on_the_structures_mesh": -0.63, "parting_Ti1–N5_Å": 2.12, "bonded": "Ti to 3 Si and 3 Ti; C to 2 Ti; H to 1 Ti; N to 1 Ti"}, "top": {"eV_against_the_top_on_the_structures_mesh": 0.0, "parting_Ti1–N5_Å": 3.95, "bonded": "Ti to 3 Si and 4 Ti; C to 2 Ti; N to 1 Ti"}, "after": {"eV_against_the_top_on_the_structures_mesh": -0.13, "parting_Ti1–N5_Å": 4.22, "bonded": "Ti to 3 Si and 4 Ti; C to 2 Ti; H to 1 Ti; N to 2 Ti"}}, "at_the_top": {"bonds_to_the_slab_Å": {"Ti1–Ti(s)": [2.48, 3.08, 3.15, 3.2], "Ti1–Si(s)": [2.56, 2.57, 2.57], "C2–Ti(s)": [2.19, 2.34], "N5–Ti(s)": [1.99]}, "own_bonds_Å": {"C2–H3": 1.13, "C2–H4": 1.14, "C2–N5": 1.42, "N5–C6": 1.46, "C6–H7": 1.11, "C6–H8": 1.11, "C6–H9": 1.1}, "bader_charge_e": -0.11, "bader_charges_e": {"Ti1": 0.86, "C2": -0.15, "H3": -0.01, "H4": -0.03, "N5": -1.15, "C6": 0.33, "H7": 0.01, "H8": 0.01, "H9": 0.02}, "work_function_eV": {"clean": 4.54, "with_it": 3.85}, "d_band_centre_of_the_bonded_atoms_when_clean_eV": 0.99, "moment_of_the_cell_μB": {"clean": 2.07, "with_it": 4.22}, "largest_move_of_a_slab_atom_Å": 0.33, "wavenumbers_cm-1": "107i 119 162 175 180 189 229 233 314 355 513 537 909 1059 1064 1090 1141 1183 1337 1390 1429 1431 2578 2689 2888 2936 3010", "structure_Å": "Ti1 0.00 0.00 1.21; C2 2.40 -3.95 1.42; H3 3.02 -3.16 1.93; H4 2.75 -4.93 1.87; N5 0.99 -3.81 1.56; C6 0.38 -4.34 2.77; H7 0.68 -5.39 2.95; H8 0.69 -3.74 3.64; H9 -0.72 -4.30 2.68; Ti(s) -0.04 0.05 -1.28; Ti(s) 2.12 1.87 -0.19; Ti(s) 0.48 -2.76 -0.06; Ti(s) -2.70 0.98 -0.21; Si(s) 2.12 -0.78 0.00; Si(s) -1.82 -1.40 0.07; Si(s) -0.37 2.30 0.11; Ti(s) 2.14 -5.43 -0.17; Ti(s) 3.67 -2.86 -0.22"}}, "doubts": ["Some of these results are doubtful; see the notes after them."], "notes_on_the_results": {"doubts": ["Ti(CH3NCH2)* has no spin in r²SCAN+rVV10, which would make the slab a stronger magnet. Its energy includes rev-vdW-DF2's change with spin less the clean slab's, of -0.08 eV.", "Ti* has no spin in r²SCAN+rVV10, which would make the slab a stronger magnet. Its energy includes rev-vdW-DF2's change with spin less the clean slab's, of -0.09 eV.", "CH3NCH2* has no spin in r²SCAN+rVV10, which would make the slab a stronger magnet. Its energy includes rev-vdW-DF2's change with spin less the clean slab's, of -0.02 eV.", "CH3NCH2* had the program's warning on its electronic state: unconfirmed state.", "The top has no spin in r²SCAN+rVV10, which would make the slab a stronger magnet. Its energy includes rev-vdW-DF2's change with spin less the clean slab's, of -0.07 eV."]}, "run_times": ["a search for a fragment's poses with the learned potential PET-MAD (99 atoms): 817 s on 16 vCPUs (AMD EPYC).", "a search for a step's saddles with the learned potential PET-MAD (99 atoms): 2,015 s on 16 vCPUs (Intel Xeon).", "rev-vdW-DF2 search for a saddle and its ends in our DFT code, with the learned potential PET-MAD choosing the steps (99 atoms): 1,243 s on 16 vCPUs (AMD EPYC).", "rev-vdW-DF2 relaxation of a slab in our DFT code (90 atoms): 360 s on 16 vCPUs (AMD EPYC).", "rev-vdW-DF2 single point on a slab in our DFT code, with a search for lower electronic states, 5 runs (90 to 99 atoms): 38 to 9,352 s each on 16 vCPUs (AMD EPYC, Intel Xeon).", "r²SCAN+rVV10 single point on a slab in our DFT code, with a search for lower electronic states, 2 runs (90 to 99 atoms): 334 to 610 s each on 16 vCPUs (Intel Xeon).", "optB88-vdW single point on a slab in our DFT code, with a search for lower electronic states, 2 runs (90 to 99 atoms): 889 to 1,487 s each on 16 vCPUs (AMD EPYC).", "RPBE single point on a slab in our DFT code, with a search for lower electronic states, 2 runs (90 to 99 atoms): 1,175 to 1,204 s each on 16 vCPUs (AMD EPYC, Intel Xeon).", "searches for saddles and their ends with a learned potential, and not DFT (99 atoms): 34 s on one shared H100.", "rev-vdW-DF2 force constants of an adsorbate by finite differences in our DFT code, 2 runs (99 atoms): 1,088 to 2,020 s each on 16 vCPUs (Intel Xeon)."]}